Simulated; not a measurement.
{"formula": "CsRbSnS3", "space_group": "C2/m", "property": "band gap under pressure", "method": {"name": "r²SCAN+rVV10, from cells of slightly less and more volume with the shape and atoms relaxed, at 0 K", "program": "dft", "known_error": "In our tests of r²SCAN on nine mostly stiff crystals without moments, the gap's dE/d ln V was on average 1.0 eV from the measured one and its dE/dP 7 meV per GPa, though a soft crystal's error per GPa can be many times that."}, "notes": ["The slopes leave out spin–orbit coupling, which can change them.", "The remaining notes are on the crystal's structure and ground state.", "The gap in r²SCAN+rVV10 is typically 20 to 30% too narrow, by our tests."], "values": {"gap_slope_with_pressure_meV_per_GPa": 57.0, "gap_slope_with_log_volume_eV": -1.03, "least_direct_gap_slope_with_log_volume_eV": -1.03, "hydrostatic_bulk_modulus_GPa": 18.1}, "structure": {"cell": {"a": 14.098, "b": 7.1, "c": 10.108, "beta": 126.68}, "sites": [["Cs", "4i", 0.1918, 0, 0.8173], ["Rb", "4i", 0.4198, 0, 0.6403], ["Sn", "4i", 0.1272, 0, 0.1951], ["S", "4g", 0, 0.2549, 0], ["S", "4i", 0.1223, 0, 0.4219], ["S", "4i", 0.3108, 0, 0.2417]], "relaxed_in": "r²SCAN+rVV10", "starting_structure": "a calculated one, made by putting other elements into a structure from the Materials Project or the Crystallography Open Database and relaxing it with the learned potential PET-OMat"}, "ground_state": {"method": "r²SCAN+rVV10", "program": "dft", "energy_above_hull_meV_per_atom": 0, "band_gap_eV": 2.8, "band_gap_with_spin_orbit_eV": 2.81, "magnetic_order": "none"}, "notes_on_the_results": {"notes": ["With 2% less and more volume (steps of 0.02 in ln V), and the shape and atoms relaxed, the pressure changes by +0.38 and −0.35 GPa, which is a bulk modulus of 18.1 GPa. Each 1% of volume changes a by 0.40%, b by 0.37% and c by 0.35%, and the angles too.", "The r²SCAN+rVV10 gap changes by +20 meV when squeezed and by −21 meV when stretched, so dE/d ln V is −1.03 eV and dE/dP is 57.0 meV per GPa.", "The gap stays direct, so the least direct gap has nearly the same slope."]}, "run_times": {"this_property": ["r²SCAN+rVV10 relaxation in a fixed cell, 7 runs (12 atoms, 108 k-points): from 5 s (1 step) to 27 s (5 steps) on 16 vCPUs, summing to 2.1 min.", "r²SCAN+rVV10 single point with band energies, 3 runs (12 atoms, 30 k-points, bands at 34 k-points): 7 to 9 s each on 16 vCPUs (Intel Xeon), summing to 25 s.", "Together these used 41 vCPU-minutes."]}}